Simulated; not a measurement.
{"formula": "BaCa(O2)2", "space_group": "P-1", "property": "effective masses", "method": {"name": "r²SCAN without spin–orbit coupling or phonons, as the bare bands' conductivity masses, averaged over each edge's carriers at 300 K", "program": "The DFT code and BoltzTraP2 26.3.1", "known_error": "In our tests against HSE06 with spin–orbit coupling, r²SCAN's mean masses were 8% off for the electrons of 12 semiconductors and 13% off for the holes of nine, which were mostly too light."}, "notes": ["A carrier's mass is the harmonic mean over directions.", "The distance to the next band is the least at one k-point, among the states within 0.1 eV of the edge.", "Coordinates of k are in the reciprocal axes of the conventional cell.", "The remaining notes are on the crystal's structure and ground state.", "The gap in r²SCAN is typically 20 to 30% too narrow, by our tests."], "structure": {"cell": {"a": 3.963, "b": 4.114, "c": 5.643, "alpha": 88.51, "beta": 87.45, "gamma": 80.05}, "sites": [["Ba", "1a", 0, 0, 0], ["Ca", "1h", 0.5, 0.5, 0.5], ["O", "2i", 0.0641, 0.1594, 0.4968], ["O", "2i", 0.4251, 0.4318, 0.8997]], "relaxed_in": "r²SCAN", "starting_structure": "a calculated one from the Open Quantum Materials Database"}, "values": {"electron_mass_mₑ": 0.69, "electron_masses_by_direction_mₑ": {"at 17° from [110]": 0.33, "at 6° from [1−11]": 1.0, "at 20° from [1−1−1]": 2.5}, "electron_density_of_states_mass_mₑ": 0.91, "effective_density_of_conduction_states_at_300_K_per_cm3": 2.2e+19, "conduction_bottom_at": "zone-boundary point k = (0, 0.5, 0.5)", "distance_to_the_next_conduction_band_eV": 0.82, "hole_mass_mₑ": 1.6, "hole_masses_by_direction_mₑ": {"at 5° from [11−1]": 0.94, "at 5° from [111]": 1.4, "at 6° from [1−10]": 18}, "hole_density_of_states_mass_mₑ": 3.1, "effective_density_of_valence_states_at_300_K_per_cm3": 1.4e+20, "valence_top_at": "zone-boundary point k = (0, 0.5, 0.5)", "distance_to_the_next_valence_band_eV": 0.02}, "ground_state": {"method": "r²SCAN", "program": "dft", "energy_above_hull_meV_per_atom": 72, "magnetic_order": "none"}, "run_times": {"this_property": ["r²SCAN single point with band energies, 5 runs (6 atoms, 100 k-points): from 11 s (bands at 262 k-points) to 21 s (bands at 296 k-points) on 4 vCPUs (AMD EPYC), summing to 69 s.", "BoltzTraP2, band interpolation and Boltzmann transport (6 atoms, 4 bands, 816 irreducible k-points): 24 s on 4 vCPUs (Intel Xeon).", "Together these used 6.2 vCPU-minutes."]}}